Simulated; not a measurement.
{"formula": "Mn2Ni9Al", "space_group": "P4/mmm", "property": "magnetic moments under pressure", "method": {"name": "r²SCAN, from cells of slightly less and more volume with the shape and atoms relaxed, at 0 K", "program": "dft", "known_error": "In our tests of r²SCAN on three strongly magnetic metals, the net moment's fall with pressure was within 12% of the measured one in two of them, but three times too small in YFe₂, and in 29 crystals whose d ln m/d ln V was 1 or more, another meta-GGA found no magnetic order in half, and typically differed by a factor of two in the rest."}, "notes": ["The remaining notes are on the crystal's structure and ground state.", "r²SCAN can give a metal moments that are too large, or that the real one lacks, and can choose the wrong order."], "values": {"log_moment_slope_with_log_volume": 0.82, "hydrostatic_bulk_modulus_GPa": 189}, "structure": {"cell": {"a": 3.548, "c": 10.573}, "sites": [["Mn", "2g", 0, 0, 0.3324], ["Ni", "1c", 0.5, 0.5, 0], ["Ni", "2e", 0, 0.5, 0.5], ["Ni", "2h", 0.5, 0.5, 0.3319], ["Ni", "4i", 0, 0.5, 0.165], ["Al", "1a", 0, 0, 0]], "relaxed_in": "r²SCAN", "starting_structure": "a calculated one from the Alexandria database"}, "ground_state": {"method": "r²SCAN", "program": "dft", "energy_above_hull_meV_per_atom": 6, "magnetic_order": "ferromagnetic"}, "notes_on_the_results": {"notes": ["With 2% less and more volume (steps of 0.02 in ln V), and the shape and atoms relaxed, in the same magnetic order, the pressure changes by +3.96 and −3.62 GPa, which is a bulk modulus of 189 GPa. Each 1% of volume changes a by 0.33% and c by 0.34%.", "The integral of the spin density's size, which is 1.18 μB per atom, changes by −1.70% when squeezed and by +1.57% when stretched, so d ln m/d ln V is 0.82. The net moment changes by −0.190 and +0.173 μB per formula unit."]}, "run_times": {"this_property": ["r²SCAN relaxation in a fixed cell, 7 runs (12 atoms, 726 k-points, spin-polarised): from 12 s to 41 s (both of those: 1 step) on 16 vCPUs, summing to 2.8 min."]}}